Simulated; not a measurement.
{"formula": "LaCuO2", "space_group": "R-3m", "property": "point defect", "of": {"defect": "interstitial Cu"}, "method": {"name": "DD-RSH-CAM supercell at one k-point, with the atoms held where r²SCAN left them after a search in PBEsol, and corrected for its size", "program": "VASP 6.6.1, with our DFT code for the band gap and the permittivities, and pydefect 0.10.1 for the correction", "known_error": "This sort of defect wasn't checked systematically, but donors' levels deeper than 0.1 eV were 0.4 eV from measured ones on average, and anion vacancies' 0.2 eV."}, "notes": ["Charges from +3 to −3 were calculated, in a supercell of 48 atoms whose images lie 9.8 Å apart. There, at one mean-value k-point, away from Γ, VASP relaxed 14 defect structures with PBEsol, and then, with r²SCAN, the best at each charge that the defect held. A relaxation stops, often at its first step in the second functional, once it is predicted to gain under 4 meV more in the first or 8 meV in the second, and that gain is counted. One that runs out of steps may have up to 50 meV left. The size correction (after Kumagai and Oba) uses a static permittivity of 8.3 to 14.2 by axis.", "The study in r²SCAN has these doubts. A charge more negative than −1 would be unusual for this defect, and isn't counted. Its last electrons may be trapped on the host's atoms beside it. Whether a charge more negative than −1 is stable isn't known, since that turns on an energy that this method can't give. The hybrid ran only on its structures, so a level beside a charge of −3 isn't settled here either.", "Each charge's spin was chosen in PBEsol, at a k-point that splits degenerate levels, so a higher one may be the true one. Only its likeliest places were calculated, so a lower one may have been missed. Only the nearest neighbours are listed, so longer bonds may be left out.", "The remaining notes are on the crystal's structure and ground state.", "r²SCAN binds monovalent Cu in oxides too weakly against divalent Cu and the metal, by about 0.1 eV for each Cu atom in our test against measurement. So it makes Cu₂O unstable against CuO and Cu, though the real one is stable.", "r²SCAN puts Cu's and Ag's filled d levels too high, so such a compound's gap is typically 0.8 to 1.5 eV too narrow, and can close."], "caution": "Some of these results are doubtful; see the notes after them.", "values": {"host_band_gap_eV": 4.77, "stable_charges": [1, 0, -1], "further_charges_may_be_stable": true, "transition_levels": [{"charges": "+1/0", "above_valence_band_eV": 3.21, "below_conduction_band_eV": 1.56}, {"charges": "0/-1", "above_valence_band_eV": 3.87, "below_conduction_band_eV": 0.9}]}, "structure": {"cell": {"a": 3.853, "c": 16.889}, "sites": [["La", "3a", 0, 0, 0], ["Cu", "3b", 0, 0, 0.5], ["O", "6c", 0, 0, 0.3937]], "relaxed_in": "r²SCAN", "starting_structure": "a measured one from the Crystallography Open Database"}, "ground_state": {"method": "r²SCAN", "program": "our DFT code", "energy_above_hull_meV_per_atom": 19, "magnetic_order": "none"}, "notes_on_the_results": {"notes": ["VASP then ran DD-RSH-CAM on five of the defect's structures and on the perfect cell, with the atoms held. Those are the states that were stable in r²SCAN or might become so, and the hybrid hasn't tested any other charge. The valence-band top is the perfect cell's highest level, moved by r²SCAN's step from its k-point to the true top, and the gap of 4.8 eV is DD-RSH-CAM's by our DFT code. DD-RSH-CAM's share of exact exchange falls from 100% at short range to 22% at long range, which is the inverse of the crystal's electronic permittivity, and is half way between at 0.4 Å. In our tests DD-RSH-CAM gives Cu₂O its measured gap, but makes those of CuCl, CuBr and CuI 0.5 to 0.8 eV too wide.", "As the Fermi level rises through the gap, the defect's charge seems to go from +1 to 0, then −1, then −3. (+1/0) lies 3.21 eV above the valence-band top and 1.56 eV below the conduction-band bottom. (0/−1) lies 3.87 eV above the valence-band top and 0.90 eV below the conduction-band bottom. (−1/−3) isn't settled, and came out 4.54 eV above the valence-band top and 0.23 eV below the conduction-band bottom. It takes more than one electron at once (negative U), and there the charge −2 lies 0.36 eV higher.", "Counting from the valence-band top, the study from r²SCAN's energies, in HSE06's gap of 3.9 eV, has (+1/0) at 2.70 eV; (0/−1) at 2.81 eV; (−1/−3) at 3.69 eV. That puts (+1/0) 1.17 eV, (0/−1) 1.06 eV and (−1/−3) 0.18 eV below HSE06's conduction-band bottom. Not all of that study's levels are settled.", "At a charge of +1, it has 3 O at 2.14 to 2.20 Å and 3 Cu at 2.43 Å. At a charge of 0, with one unpaired electron and 66% of the atoms' spin on three Cu, it has 3 Cu at 2.36 Å, 3 O at 2.61 to 2.69 Å and 4 La at 3.11 to 3.29 Å. At a charge of −1, it has 3 Cu at 2.39 Å, 3 O at 2.80 to 2.89 Å and 4 La at 2.95 to 3.28 Å. At a charge of −3, it has 3 Cu at 2.31 to 2.35 Å, 1 O at 2.38 Å and 3 La at 3.03 to 3.08 Å, and 3 Cu atoms have moved 0.8 Å off their sites.", "Where Cu has a partly filled d or f shell, its levels are less sure, since its structures and spins are r²SCAN's, and a hybrid too can misplace such a shell. Much of the conduction-band bottom lies on La, whose 4f levels r²SCAN misplaces, so the defect's levels are less sure than usual. That near the conduction-band bottom, and at so high a charge, (−1/−3) may not lie in the gap at all, given the error of the correction for the cell's size."]}, "run_times": {"this_property": ["Our DFT code, r²SCAN DFPT permittivity and Born charges with their ground state (4 atoms, 196 k-points, further k-points of its own for the field's response): 17 s on 4 vCPUs (AMD EPYC).", "Our DFT code, RPA@r²SCAN dielectric matrix at one q-point with its ground state (4 atoms, 2×2×2 k-mesh, 650 empty bands, 150 eV screening cutoff): 9 s on 4 vCPUs (Intel Xeon).", "Our DFT code, DD-RSH-CAM single point (4 atoms, 196 k-points): 21 s on 16 vCPUs (AMD EPYC).", "Our DFT code, DD-RSH-CAM's screened stand-in single point with band energies, 2 runs (4 atoms, 196 k-points, bands at 1 k-point): 21 to 24 s each on 16 vCPUs (AMD EPYC).", "Our DFT code, r²SCAN single point (4 atoms, 196 k-points): 6 s on 4 vCPUs (AMD EPYC).", "Our DFT code, HSE06 single point with band energies (4 atoms, 196 k-points, bands at 1 k-point): 17 s on 16 vCPUs (AMD EPYC).", "Our DFT code, r²SCAN single point with band energies (4 atoms, 256 k-points, bands at 4 k-points): 6 s on 4 vCPUs (AMD EPYC).", "Our DFT code, r²SCAN DFPT Γ-point phonons, permittivity and Born charges with their ground state (4 atoms, 196 k-points, further k-points of its own for the field's response): 22 s on 4 vCPUs (AMD EPYC).", "pydefect, finite-size charge corrections, 20 runs: 2 to 3 s each on 4 vCPUs (AMD EPYC), summing to 49 s.", "Its runs, timed or not, include those on the perfect crystal, and the semilocal search for the defect's structures."]}}